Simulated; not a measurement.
{"series": "Guests making the same hops into vacancies of amorphous Ta₃₆Si₁₄N₅₀, in which only the guest changes", "guest": "La", "host": "amorphous Ta₃₆Si₁₄N₅₀", "what": "One La atom on a site of Ta, hopping into a vacancy of that site's element beside it. A real glass needn't diffuse by vacancies, which can close up, above all when it's warm.", "method": "Plane-wave PAW DFT in our DFT code, in neutral cells at the host's own lattice, with a Gaussian smearing of 0.1 eV and no vibrational terms. r²SCAN relaxed the atoms to about 0.025 eV/Å, and ran climbing-image elastic bands to 0.06, at the one k-point (¼, ¼, ¼) and without the program's default test that a top has only one unstable direction. Its energies are single points with a search for lower electronic states, on a shifted 2×2×2 mesh, with a smooth cutoff centred on 510 eV, and are extrapolated to no smearing. PBEsol and RPBE have the same structures, scaled to the host's volume in that functional, with no relaxation or search of their own, so a very low barrier can come out negative. They start from r²SCAN's state, or for a foreign guest from V to Ni afresh, with a moment on it.", "search": "The learned potential PET-MAD-S 1.6 tried 24 random vacancies, each with up to three of its nearest like atoms. 20 stayed open at both ends of a hop with a barrier, and each took its easiest such hop. r²SCAN ran 12 of them for the host's own atom, and these are among those that it confirmed. So they aren't a fair sample of all its sites, and probably favour that atom over a guest. A guest starts from that atom's band. The potential also relaxed three bowed paths for it, and r²SCAN ran the lowest that went another way, if that was about as low. Other neighbours' hops, and the vacancy's way back round the guest, weren't tried.", "definitions": "The substitution energy is that of exchanging a host atom for the guest, with both elements as reservoirs. It and the binding count from any lower state to which the host relaxed once its atom was put back (host_settled_by_eV). A vacancy's formation energy is against its own element too. The binding is positive where the guest makes the vacancy cheaper to form. The barrier is the path's top over its start. The activation over the host's own atom is the guest's barrier, less that atom's on the same hop and less the binding. An element's reference is its crystal, relaxed in each functional: double hexagonal close-packed La; body-centred cubic Ta. A rate is (kT/h) exp(−barrier/kT), with that prefactor assumed, for a guest that is already at the start. It ignores the hop back, and so is no rate of diffusion. Neighbours lie within 0.45 Å of the sum of the two covalent radii. Charges and volumes are Bader's, and are null where the program warned of unstable basins at or beside the guest, and for Be, whose charges proved erratic. Moments are Hirshfeld's, and in a host that is otherwise no magnet a small one on the cell alone may be an artefact. atoms_near lists those within 3.6 Å of the guest, by their x, y and z from it in Å. band is at the one k-point, and gives each image's distance of the guest from its start in Å, and its energy in eV. Of the other bands, an unfinished one was usually stopped as too high, so its top is no saddle, and one to no well ends under 0.05 eV below its top. band's_warnings are the program's own codes. estimated_change_at_a_relaxed_volume_eV comes from the pressures and the bulk modulus, and isn't included in any value.", "lab_check": "This sort of host hasn't been checked. In metallic glasses, changes between guests in the main method's mean activation over the host's own atom missed those in measured activation energies of diffusion by 105% of their size.", "known_errors": "Sites differ, and one guest's barriers in one host scatter by a median 60% of their mean. A missed path leaves a barrier too high. Twice as many bowed paths from another seed moved 48 barriers by a mean of 0.000 eV (0.0% of their mean size). Going from the one k-point to the mesh moved 1309 barriers of voids and vacancies by a mean of 0.05 eV (5% of their mean size), and a 3×3×3 mesh then moved 16 voids' barriers by a mean of 0.02 eV (1% of their mean size). VASP's r²SCAN, on the same structures, differed from 23 barriers by a mean of 0.005 eV (0.5% of their mean size). The test of a top's order left 13 voids' barriers unchanged, 12 of them in metallic glasses. Three more, in trial cells of nitrides, gave no comparison, as the repeat found a lower start. No larger cell was tried.", "the_host": {"cells": "3 periodic cells with no surface, chosen from four or five for a low energy and no strong Bragg peak, though so small a cell can be partly ordered or demixed. Learned potentials quenched them from the melt (NEP89, under 1 GPa, at about 500 K/ps; PET-MAD-S 1.6 at about 200 K/ps), with springs to keep hot anions from pairing. The learned PET-MAD-S 1.6 annealed each briefly and kept whichever of 320 or more local disturbances, swaps of unlike atoms among them, lowered it, and r²SCAN relaxed it to about zero stress. Such a glass can still settle further, and a deposited film can be more porous, less pure or crystalline.", "atoms_in_a_cell": {"N": 56, "Si": 16, "Ta": 40}, "in_r²SCAN_without_spin": {"density_g_cm3": 10.23, "one_cell's_rough_bulk_modulus_GPa": 190, "states_at_the_Fermi_level_per_eV_and_atom": 0.2}}, "over_the_hops": {"on_Ta_sites": {"substitution_energy_eV": null, "binding_to_the_vacancy_eV": null, "barrier_eV": null, "activation_over_the_host's_own_atom_eV": null}}, "hops": [{"hop": 1, "cell": 2, "between_sites_of": "Ta", "no_barrier": "From both sites the guest relaxed to within 1 Å of one place, so it makes no hop between them.", "no_binding": "The host seems to have settled around this guest, and that gain would count as the guest's.", "no_substitution_energy": "The host seems to have settled around this guest, and that gain would count as the guest's.", "doubts": ["At the start, the guest lies over 1 Å from its place in the hop of the host's own atom."], "barrier_of_the_host's_own_atom_eV": {"r²SCAN": 1.01, "PBEsol": 0.99, "RPBE": 1.01}, "vacancy's_formation_energy_with_no_guest_eV": {"r²SCAN": 2.25, "PBEsol": 2.56, "RPBE": 1.8}, "in_r²SCAN": {"with_no_vacancy": {"distance_from_the_site_Å": 0.7, "neighbours": {"N": {"count": 6, "shortest_Å": 2.33, "mean_Å": 2.58}, "Si": {"count": 2, "shortest_Å": 3.17, "mean_Å": 3.26}, "Ta": {"count": 10, "shortest_Å": 2.96, "mean_Å": 3.42}}, "charge_e": 1.66, "volume_Å³": 17.9, "moment_μB": 0.0}, "at_the_start": {"neighbours": {"N": {"count": 7, "shortest_Å": 2.39, "mean_Å": 2.69}, "Si": {"count": 3, "shortest_Å": 2.99, "mean_Å": 3.27}, "Ta": {"count": 9, "shortest_Å": 3.26, "mean_Å": 3.69}}, "charge_e": 1.83, "volume_Å³": 19.5, "moment_μB": 0.0, "atoms_near": "N -1.53 1.70 0.66; N -0.56 -2.31 0.48; N 1.86 1.02 1.40; N 2.05 -1.72 -0.10; N -1.06 -0.89 -2.35; N -0.39 0.16 2.83; Si 0.76 -2.84 -0.51; N 0.47 3.14 -0.42; Ta -3.09 0.96 -0.37; Ta 2.26 2.30 -0.58; Ta 3.27 -0.25 0.29; Si 1.02 1.10 3.00; Ta -2.30 0.64 2.50; Si -1.22 3.26 -0.10; Ta -2.73 -2.16 0.81"}}}], "run_times": ["r²SCAN relaxations and elastic bands in our DFT code, for a hop into a vacancy (111 atoms): 35 s on one H200.", "searches for lower electronic states, and single points in r²SCAN, PBEsol and RPBE, in our DFT code, 3 runs (111 to 112 atoms): 42 to 115 s each on one H200.", "a search for paths on the learned potential PET-MAD-S 1.6 (111 atoms): 78 s on 4 vCPUs (Intel Xeon).", "r²SCAN relaxations and elastic bands in our DFT code, for a hop into a vacancy (111 atoms): 316 s on 16 vCPUs (AMD EPYC 9755).", "searches for lower electronic states, and single points in r²SCAN, PBEsol and RPBE, in our DFT code, 2 runs (111 to 112 atoms): 1,529 to 1,647 s each on 16 vCPUs (AMD EPYC 9755, Intel Xeon 6975P-C).", "r²SCAN relaxations in our DFT code, of a guest on the host's site (112 atoms): 475 s on 8 vCPUs (Intel Xeon).", "r²SCAN relaxation of an element's crystal in our DFT code, 2 runs (1 to 4 atoms): 11 to 338 s each on 8 vCPUs (AMD EPYC).", "PBEsol relaxation of an element's crystal in our DFT code, 2 runs (1 to 4 atoms): 8 to 19 s each on 8 vCPUs (AMD EPYC).", "RPBE relaxation of an element's crystal in our DFT code, 2 runs (1 to 4 atoms): 9 to 20 s each on 8 vCPUs (AMD EPYC).", "searches for lower electronic states, and single points in r²SCAN, PBEsol and RPBE, in our DFT code (112 atoms): 43 s on one H100."]}